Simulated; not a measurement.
{"formula": "Li2LaAlO4", "space_group": "I-42m", "property": "orbital make-up of the electronic states", "method": {"name": "r²SCAN, with Löwdin's projections of the states", "program": "our DFT code", "known_error": "In our tests on 61 crystals, our DFT code and VASP agreed within 0.05 eV on a centre and 1 point on a share nine times in ten, but another choice of orbitals often changes a share by 10 to 60% of itself, and typically moves a centre by 0.1 eV, or by 0.3 for an early metal's d and 0.7 for a metal's p."}, "notes": ["Our DFT code projects the states on free atoms' orbitals, made orthogonal by Löwdin's method, and our own script averages over energy, so counts and shares are approximate.", "A shell's centre is the mean energy of the middle 80% of its filled states, over all its element's atoms, and its marks are the means around their 10% and 90% points. Its count includes its share of the bonds, so a formally empty shell has one too.", "What a shell has below the lowest energy that is counted, as in the 2s bands of N, O and F, is left out, so its count can be short.", "Energies are from the valence-band top, and states are counted down to −12 eV. A shell may have gaps between its marks, so its centre is a mean and needn't be a level. Weight in a distant band can pull a mark far out, and the centre too.", "The shares of the highest filled and the lowest empty state are means over any states that are degenerate with them. Those within 0.3 eV can differ, since a flatter band nearby can outweigh that state.", "The rest of the states lies in shells that aren't named, such as most elements' outer s, or in no orbital, as between the atoms. At the lowest empty state it is so large that the named shells are a poor description. Most metals' empty p shells aren't projected on, so their neighbours' counts and shares take in part of that weight.", "The d shell of La is wide enough to take in part of the neighbours' states, so its weight in the filled states can be too high.", "The f shell of La is empty in the free atom, so its count is mixed in from other states, and its weight in the filled states depends much on the projection.", "r²SCAN puts the empty f levels of La too low, so their share of the lowest empty states can be too high.", "The remaining notes are on the crystal's structure and ground state.", "The gap in r²SCAN is typically 20 to 30% too narrow, by our tests."], "structure": {"cell": {"a": 5.196, "c": 6.659}, "sites": [["Li", "4d", 0, 0.5, 0.25], ["La", "2a", 0, 0, 0], ["Al", "2b", 0, 0, 0.5], ["O", "8i", 0.1988, 0.1988, 0.3491]], "relaxed_in": "r²SCAN", "starting_structure": "a calculated one from the Alexandria database"}, "values": {"filled_shells": {"La 5d": {"electrons_per_atom": 1.2, "centre_eV": -2.1, "lower_mark_eV": -3.7, "upper_mark_eV": -0.8}, "La 4f": {"electrons_per_atom": 0.2, "centre_eV": -1.32, "lower_mark_eV": -2.9, "upper_mark_eV": -0.3}, "Al 3p": {"electrons_per_atom": 0.7, "centre_eV": -2.57, "lower_mark_eV": -3.5, "upper_mark_eV": -1.4}, "O 2p": {"electrons_per_atom": 5.1, "centre_eV": -1.52, "lower_mark_eV": -3.2, "upper_mark_eV": -0.4}}, "shares_within_0.3_eV_of_the_valence_band_top_percent": {"O 2p": 94, "La 4f": 1, "La 5d": 1, "the rest": 3}, "shares_within_0.3_eV_of_the_conduction_band_bottom_percent": {"La 4f": 57, "La 5d": 30, "O 2p": 5, "Al 3p": 1, "the rest": 8}, "shares_of_the_highest_filled_state_percent": {"O 2p": 98, "the rest": 2}, "shares_of_the_lowest_empty_state_percent": {"La 4f": 48, "La 5d": 9, "O 2p": 1, "the rest": 42}}, "ground_state": {"method": "r²SCAN", "program": "our DFT code", "energy_above_hull_meV_per_atom": 23, "magnetic_order": "none"}, "run_times": {"this_property": ["Our DFT code, r²SCAN single point with density of states (8 atoms, 7×7×7 k-mesh, 15×15×15 k-mesh for the density of states): 16 s on 16 vCPUs (Intel Xeon)."]}}